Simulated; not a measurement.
{"step": "CF2C(O)CHC(CF)O* → CC(O)CHC(CF2)O* + F*", "face": "η₂-CuAl(001)", "about": "Part of a network of reactions for the thermal atomic layer deposition of CuAl on itself. The slab was cut from the crystal at rev-vdW-DF2's lattice (a = 12.064, b = 4.085, c = 6.914 Å), and is 11.3 Å thick, with its lowest 70% of atoms held and Al and Cu outermost. That cell is monoclinic, with β = 124.9°. In rev-vdW-DF2 it had the lowest surface energy of 43 endings of 6 low-index faces that aren't polar, each in its smallest cell, at chemical potentials midway between those of the film's equilibria with its two neighbouring solids. In rev-vdW-DF2's tests of this slab with Cl, CO and an adatom, a finer k-mesh than the energies' moved an energy of adsorption by up to 0.02 eV (1.6%), a wider cell (where the site was the same) by 0.01 eV (1.1%), and more held layers by 0.05 eV (3.6%), where the percentages are of those energies' mean size. The film is taken to be this form of the crystal, though it may grow in another, or be amorphous.", "method": "Plane-wave PAW DFT in our DFT code. rev-vdW-DF2 made the structures and vibrations, from starts that learned potentials proposed, and r²SCAN+rVV10, optB88-vdW and RPBE are single points on those structures. optB88-vdW is close kin to rev-vdW-DF2, so their agreement shows little, and RPBE has no dispersion, so it binds large fragments too weakly. A star marks what is adsorbed. Each fragment is alone in its cell on a clean face, where a film that grows is crowded and rough. Energies are electronic, with no zero-point energy unless they say so. The slab is Al72Cu66, with its lowest 96 atoms held, in a cell of 1.48 nm² by 30 Å, with a dipole correction. Its k-mesh is 2×2 shifted for structures and 3×3 shifted for energies, which are extrapolated from a Gaussian smearing of 0.2 eV. Each energy had a search for lower electronic states. rev-vdW-DF2's also tested for a magnet, and the other methods have spin only where it found one. Wavenumbers are with the slab held still, so by the reduced mass the stretch of a bond to one of its atoms is too low, by up to about half where that atom is much the lighter. Reactants and products are each at their lowest found, and apart, from runs that aren't among those timed here. Atoms count as bonded within 1.22 times the sum of their covalent radii plus 0.1 Å, and hollows of different stacking aren't told apart.", "search": "The learned potential PET-MAD began 18 scans and 40 guesses with the bonds half made, and refined the lowest, which it also tried at 24 other places. Another learned potential climbed from 32 copies of the lowest tops. DFT tried 2 of the lowest paths, and a lower one may exist. Moves between sites and conformers are taken to be faster than the step. One calculator jumped between all these structures, which is the likely cause of any warning on its trajectory's energy.", "known_errors": ["Against 15 barriers of small molecules on Ru, Rh, Ir and NiAl, derived from measurements (three are those of functionals that match molecular beams, one of them RPBE), the mean absolute error was 0.41 eV (46% of the mean size) in rev-vdW-DF2, 0.50 (55%) in r²SCAN+rVV10, 0.35 (39%) in optB88-vdW and 0.16 (18%) in RPBE. On average rev-vdW-DF2 put the 7 from the gas 0.56 eV (77%) too low, the 5 splittings on the surface 0.29 eV (31%) too low and the 3 recombinations 0.28 eV (22%) too high. In rev-vdW-DF2, 29 differences between them of over 0.2 eV (0.87 on average) were 58% off, and 86% had the right sign. So rev-vdW-DF2 missed our pass mark (0.2 eV and 25%, with differences under 50% off and 85% right in sign). RPBE met it. Trends between faces are barely tested. No measured case had a halogen, a precursor or a large ligand, or was on Mo or a silicide.", "A random 162 steps were searched again on PET-MAD alone, about three times as hard and from another seed. In rev-vdW-DF2 its top was over 0.1 eV lower (about 14% of a typical barrier) in 24, and that much higher in 11. Only 10 of the lower ones were converged saddles that lead to the products, and those were at most 0.5 eV lower.", "As a test of the program alone, VASP made r²SCAN+rVV10 single points on the same structures for 1099 steps of smaller fragments without spin. Its barriers differed from our DFT code's by a mean 0.004 eV (0.6% of their mean size), and by at most 0.03."], "outcome": "The top is a saddle that was converged on DFT's forces, with a negative curvature along its mode. DFT relaxations from its two sides gave the structures before and after it. Those could stop at 0.05 eV/Å, so either may be a shelf and no true minimum.", "top_above_the_reactants_eV": {"rev-vdW-DF2": 0.4, "r²SCAN+rVV10": 0.4, "optB88-vdW": 0.42, "RPBE": 0.37, "range": "0.05 eV, 13% of their mean size (0.02 eV without RPBE)"}, "reaction_energy_eV": {"rev-vdW-DF2": -2.48, "r²SCAN+rVV10": -2.61, "optB88-vdW": -2.48, "RPBE": -2.77, "range": "0.29 eV, 11% of their mean size (0.13 eV without RPBE)", "signs": "agree"}, "rates": {"about": "By transition-state theory, at kT/h over the highest in free energy of the top and the two sides, with no tunnelling, diffusion or count of equivalent paths. Where two fragments meet, a constant is per site, and is to be multiplied by both coverages. The adsorbate's atoms vibrate harmonically on a rigid slab, with imaginary modes and those under 50 cm⁻¹ raised to that, which understates the entropy of what is loosely bound.", "°C": [200, 300, 400], "forward": {"rev-vdW-DF2_zero_point_change_to_the_top_eV": -0.02, "rev-vdW-DF2_prefactor_over_the_top_at_300_°C_per_s": "8.7e+12", "log10_rate_constant_per_s": {"rev-vdW-DF2": [8.9, 9.6, 10.2], "r²SCAN+rVV10": [8.9, 9.6, 10.2], "optB88-vdW": [8.6, 9.4, 10.0], "RPBE": [9.2, 9.9, 10.4], "range": [0.6, 0.5, 0.4], "range_without_RPBE": [0.3, 0.2, 0.2]}}, "backward": {"rev-vdW-DF2_zero_point_change_to_the_top_eV": -0.04, "rev-vdW-DF2_prefactor_over_the_top_at_300_°C_per_s": "2.4e+12", "log10_rate_constant_per_s": {"rev-vdW-DF2": [-17.9, -12.6, -8.8], "r²SCAN+rVV10": [-19.2, -13.7, -9.8], "optB88-vdW": [-18.1, -12.7, -9.0], "RPBE": [-20.7, -14.9, -10.8], "range": [2.8, 2.3, 2.0], "range_without_RPBE": [1.3, 1.1, 1.0]}}}, "in_rev-vdW-DF2": {"apart": {"CF2C(O)CHC(CF)O*": "O to 1 Al (×2); C to 1 Al (×2); F to 1 Al (×2)", "CC(O)CHC(CF2)O*": "C to 2 Al and 2 Cu; C to 1 Al (×2); O to 1 Al (×2)", "F*": "F to 1 Al"}, "along_the_path": {"before": {"eV_against_the_top_on_the_structures_mesh": -0.31, "parting_C3–F4_Å": 1.4, "bonded": "O to 1 Al (×2); C to 1 Al and 1 Cu; C to 1 Al; F to 1 Al"}, "top": {"eV_against_the_top_on_the_structures_mesh": 0.0, "parting_C3–F4_Å": 1.72, "bonded": "O to 1 Al (×2); C to 1 Al and 1 Cu; F to 1 Al (×2); C to 1 Al"}, "after": {"eV_against_the_top_on_the_structures_mesh": -2.03, "parting_C3–F4_Å": 4.43, "bonded": "O to 1 Al (×2); C to 1 Al (×2); C to 2 Al and 2 Cu; F to 1 Al"}}, "at_the_top": {"bonds_to_the_slab_Å": {"O1–Al(s)": [1.82], "C3–Al(s)": [2.03], "C3–Cu(s)": [2.05], "F4–Al(s)": [1.98], "O8–Al(s)": [1.82], "C9–Al(s)": [2.11], "F10–Al(s)": [2.08]}, "own_bonds_Å": {"O1–C2": 1.33, "C2–C3": 1.43, "C3–F4": 1.72, "C2–C5": 1.43, "C5–C7": 1.4, "C7–O8": 1.31, "C7–C9": 1.49, "C9–F10": 1.51, "C9–F11": 1.36}, "bader_charge_e": -3.4, "bader_charges_e": {"O1": -1.29, "C2": 0.66, "C3": -0.54, "F4": -0.72, "C5": -0.03, "C7": 0.69, "O8": -1.34, "C9": 0.45, "F10": -0.7, "F11": -0.65}, "work_function_eV": {"clean": 4.1, "with_it": 4.6}, "d_band_centre_of_the_bonded_atoms_when_clean_eV": -3.42, "largest_move_of_a_slab_atom_Å": 0.4, "wavenumbers_cm-1": "250i 94 109 130 180 188 199 211 237 261 280 314 358 376 411 420 490 544 560 599 662 679 754 832 913 965 1071 1156 1239 1282 1399 1432 3138", "structure_Å": "O1 0.00 0.00 1.87; C2 -0.41 -1.24 2.11; C3 -1.65 -1.61 1.50; F4 -1.97 -3.27 1.84; C5 0.49 -2.17 2.73; H6 0.06 -3.11 3.07; C7 1.83 -2.21 2.33; O8 2.55 -1.21 1.89; C9 2.22 -3.58 1.90; F10 3.71 -3.83 1.90; F11 1.77 -4.59 2.70; Al(s) -0.07 0.41 0.09; Cu(s) -0.78 -2.03 -0.30; Al(s) -2.87 -0.66 0.18; Al(s) -1.58 -4.31 0.21; Al(s) 3.30 -0.72 0.31; Al(s) 1.31 -3.54 -0.01; Al(s) 4.66 -4.39 0.14"}}, "notes": ["Whatever has over nine atoms other than H is in a wider cell than the rest. Each energy is taken against its own cell's clean slab."], "run_times": ["a search for a fragment's poses with the learned potential PET-MAD (149 atoms): 1,451 s on 16 vCPUs (AMD EPYC).", "a search for a step's saddles with the learned potential PET-MAD (149 atoms): 2,287 s on 16 vCPUs (Intel Xeon).", "rev-vdW-DF2 search for a saddle and its ends in our DFT code, with the learned potential PET-MAD choosing the steps (149 atoms): 1,321 s on 16 vCPUs (AMD EPYC).", "rev-vdW-DF2 relaxation of a slab in our DFT code (138 atoms): 83 s on 16 vCPUs (AMD EPYC).", "rev-vdW-DF2 single point on a slab in our DFT code, with a search for lower electronic states, 3 runs (138 to 149 atoms): 58 to 892 s each on 16 vCPUs (AMD EPYC, Intel Xeon).", "r²SCAN+rVV10 single point on a slab in our DFT code, with a search for lower electronic states, 2 runs (138 to 149 atoms): 311 to 788 s each on 16 vCPUs (AMD EPYC, Intel Xeon).", "optB88-vdW single point on a slab in our DFT code, with a search for lower electronic states, 2 runs (138 to 149 atoms): 236 to 238 s each on 16 vCPUs (Intel Xeon).", "RPBE single point on a slab in our DFT code, with a search for lower electronic states, 2 runs (138 to 149 atoms): 166 to 476 s each on 16 vCPUs (Intel Xeon).", "searches for saddles and their ends with a learned potential, and not DFT (149 atoms): 30 s on one shared H100.", "rev-vdW-DF2 force constants of an adsorbate by finite differences in our DFT code, 2 runs (149 atoms): 1,188 to 2,485 s each on 16 vCPUs (AMD EPYC, Intel Xeon)."]}